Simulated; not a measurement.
{"what": "Modifying a surface, as before an etch: added N, on bare CoSi₂(111), ending in a Si–Co–Si trilayer", "coverage": "18 N atoms in the cell, which is 16.4 per nm², or 2 for each (1×1) cell of the unreconstructed face", "series": "The coverage changes, through 1, 4, 9, 14 and 18 in the cell.", "method": "Plane-wave PAW DFT in our DFT code, with a smooth cutoff centred on 570 eV, a shifted 3×3 mesh, a dipole correction, and Gaussian smearing of 0.2 eV, extrapolated to zero. Slabs and gases were relaxed in r²SCAN+rVV10. RPBE and rev-vdW-DF2 are single points on the r²SCAN+rVV10 structures and lattice, and of those only rev-vdW-DF2 has dispersion. The cell keeps the untreated lattice, so a modified layer can be strained. Energies have no zero-point, thermal or spin–orbit terms, and none is a barrier. Each slab's energy had a search for lower electronic states, spin-polarised ones included. Each gas is the lowest of a few shapes, in each functional's own lowest spin, which needn't be the measured ground state.", "starting_surface": "Co₂₇Si₅₄, over 109.8 Å². The slab was cut from the bulk crystal, with 3 Si–Co–Si trilayers. The lowest is held at the bulk's places.", "search": "Basin hopping with short anneals, on the learned potentials PET-MAD-XS and PET-MAD-S (1.6), which have no spin, tried 20,680 structures, with the added atoms on the surface, in its bonds and beneath it. From the lowest, 200 more were tried on another learned potential. The lowest structures at a neighbouring coverage (after a further search) and with other added elements were also tried here, first on a learned potential. The structure shown was missed by this coverage's own search, and found by a further search from a neighbouring coverage's lowest. The surface's own atoms could move, but none was added or lost. A structure didn't count if a molecule had come off, if two like added atoms had bonded, if one lay among the held atoms, or if it stood over 6 Å above the starting top. DFT calculated 24 of them and relaxed 15, with PET-MAD-S choosing the optimiser's steps. DFT ranked them without spin, apart from the few that had a search for lower states, and then tried 21 of the others again with spin. The lowest in this cell needn't be the real surface's form, nor one that it can reach.", "known_errors": "This surface's values haven't been checked against measurements. On elemental metals, r²SCAN+rVV10 overbound 14 measured adatoms by a mean 12% of their bonds (0.41 eV), and RPBE erred by 5%. Against nine measured enthalpies of reactions among main-group gases, the bare electronic energies were off by a mean 2% (0.16 eV) in r²SCAN+rVV10, 8% in RPBE, 5% in rev-vdW-DF2 and 2% in HSE06. Against four of tungsten's fluorides, which also lack spin–orbit coupling, r²SCAN+rVV10 overbound by a mean 7% (0.9 eV). Removal energies haven't been checked against measurements, and aren't etch rates. They can jump by several eV between coverages, with how well the hole heals. Of about 1,600 whose remaining atoms another calculation also reached, a fifth were over 10% lower with the rest in its lowest known form. RPBE's removal energies can be far below the others'. In one test each on Si, TiN and HfO₂, relaxing the slabs in RPBE at its own volume raised them by 1, 5 and 19% (up to 0.65 eV), which closed under a fifth of that difference. A second search, twice as hard and from another seed, ended over 0.05 eV a cell above or below the first in 3 of 78 plain overlayers, and in 33 of 76 rebuilt layers. Those 33 differed by a median 3% of the mean reaction energy (0.04 eV), and four by over 10%. On the same structures and one k-point, VASP differed from our DFT code by a mean 0.7% in both 173 reaction energies (0.01 eV) and 100 removal energies (0.03 eV). Lower structures can still have been missed. A rebuilt layer's shift of levels depends on the structure that its search ended in, which all the methods share. In 76 such layers a second search moved it by a mean 22% (0.24 eV) in r²SCAN+rVV10, and by up to 2 eV, with a change of sign. It moved 78 plain overlayers' shifts by a mean 4%, and seven of those by 0.05 to 0.5 eV. ", "doubts": ["Some of these results are doubtful; see the notes after them."], "lowest_structure_in_r²SCAN+rVV10": "Back bonds broken in the cell: 53. Added atoms that lie beneath a neighbour: 2. Atoms other than H, N, O, S and halogens that lie over 1.2 Å from the starting places that they best match: 9 Co (up to 2.9 Å) and 10 Si (up to 3.0 Å; 7 lifted by over 1.5 Å, and at most 2.1). With so many moved, another matching of the atoms could give far fewer broken and new bonds. New bonds among the surface's own atoms: 32 Co–Si and 7 Co–Co.", "reaction_energies_eV (negative is downhill)": [{"reaction": "1/2 N₂(g) → N(surface)", "mean_from_the_starting_surface": {"r²SCAN+rVV10": -1.39, "RPBE": -0.75, "rev-vdW-DF2": -1.24}, "methods_on_its_sign": "they agree", "mean_from_14_to_18_in_the_cell": {"r²SCAN+rVV10": -1.19, "RPBE": -0.64, "rev-vdW-DF2": -1.18}}, {"reaction": "N(g) → N(surface)", "mean_from_the_starting_surface": {"r²SCAN+rVV10": -6.18, "RPBE": -5.81, "rev-vdW-DF2": -6.4}, "methods_on_its_sign": "they agree"}, {"reaction": "NH₃(g) → N(surface) + 3/2 H₂(g)", "mean_from_the_starting_surface": {"r²SCAN+rVV10": -0.39, "RPBE": 0.06, "rev-vdW-DF2": -0.4}, "methods_on_its_sign": "they disagree, though the two with dispersion agree"}], "taking_off_an_atom": {"about": "The energy to take one atom of the surface into the gas, alone or with ligands from within 5 Å. PET-MAD-S ranked up to 12 unlike atoms that have enough within that reach, mostly with only their own and the nearest others, and DFT relaxed what the easiest of those left behind. That had no further search, so each value is an upper bound on its reaction's energy in this cell. A lone atom was taken from a modified site. Bonds and moves are net changes, since a like atom can drop into the hole. Only these products were tried.", "from_this_surface": [{"leaves_as": "Co(g)", "its_unpaired_electrons_in_r²SCAN+rVV10": 3, "energy_eV": {"r²SCAN+rVV10": 4.69, "RPBE": 4.37, "rev-vdW-DF2": 5.3}, "methods_on_the_sign": "they agree", "bonds_cut": {"Co–Co": 2, "Co–Si": 6, "Co–N": 1}, "net_bonds_gained_by_the_rest": {"Co–Si": 1}, "atoms_tried": 2, "largest_move_of_the_rest_Å": 1.14, "doubts": ["Some of these results are doubtful; see the notes after them."], "notes_on_the_results": {"doubts": ["It's magnetic in r²SCAN+rVV10 (1.7 μB over all atoms) but hardly or not at all in RPBE, so that may be r²SCAN's known excess of magnetism."]}}], "from_the_starting_surface": [{"leaves_as": "Co(g)", "its_unpaired_electrons_in_r²SCAN+rVV10": 3, "energy_eV": {"r²SCAN+rVV10": 6.18, "RPBE": 5.77, "rev-vdW-DF2": 6.63}, "methods_on_the_sign": "they agree", "bonds_cut": {"Co–Si": 7}, "atoms_tried": 1, "largest_move_of_the_rest_Å": 0.15}]}, "the_modified_layer": {"about": "All in r²SCAN+rVV10, as means over each group. For the surface's own atoms, two numbers are the values before and after the modification. Bonds are judged by distance. A back bond joins two of the starting surface's atoms, other than H and terminal groups, and counts as broken once it's 25% longer or another atom has gone into it. ICOHP (more negative for a stronger covalent bond, and not a bond energy) and the bond order ICOBI come from our DFT code's own, still provisional projection, and compare only between bonds of the same elements. Bader's charges are left out where their basins are in doubt. Löwdin's depend on the projection, and show only trends.", "added_atoms": [{"atoms": "15 N, bonded to 3 Si", "height_over_those_Å": 0.51, "Bader_charge_e": -2.37, "Löwdin_charge_e": -0.96, "N–Si": {"length_Å": 1.747, "range_Å": [1.67, 1.84], "ICOHP_eV": -7.82, "ICOBI": 0.78}}, {"atoms": "1 N, bonded to 1 Co and 3 Si, with at least one of those over 0.6 Å above it", "height_over_those_Å": 0.07, "Bader_charge_e": -2.26, "Löwdin_charge_e": -0.94, "N–Si": {"length_Å": 1.812, "ICOHP_eV": -6.64, "ICOBI": 0.67}, "N–Co": {"length_Å": 1.967, "ICOHP_eV": -2.24, "ICOBI": 0.29}}, {"atoms": "1 N, bonded to 1 Co and 3 Si", "height_over_those_Å": 0.97, "Bader_charge_e": -2.21, "Löwdin_charge_e": -0.84, "N–Si": {"length_Å": 1.762, "range_Å": [1.73, 1.79], "ICOHP_eV": -7.52, "ICOBI": 0.74}, "N–Co": {"length_Å": 2.095, "ICOHP_eV": -1.41, "ICOBI": 0.29}}, {"atoms": "1 N, bonded to 4 Si, with at least one of those over 0.6 Å above it", "height_over_those_Å": 0.28, "Bader_charge_e": -2.4, "Löwdin_charge_e": -0.93, "N–Si": {"length_Å": 1.869, "range_Å": [1.76, 1.93], "ICOHP_eV": -5.65, "ICOBI": 0.58}}], "lowest_and_highest_added_atom_over_the_starting_top_Å": [-1.66, 1.85], "mean_distance_to_the_nearest_like_added_atom_Å": {"N": 2.72}, "the_surface's_atoms": [{"atoms": "2 Co, bonded to 1 N of the added atoms", "rise_Å": -1.15, "Bader_charge_e": [-1.02, -0.43], "change_of_Löwdin_charge_e": 0.08, "size_of_the_Hirshfeld_moment_μB": [0, 0.28], "back_bonds_an_atom": {"before": 7.0, "kept": 1.5, "broken": 5.5, "new": {"Co": 1.5, "Si": 4.0}}, "kept_back_bonds": {"to": "Si", "length_Å": [2.298, 2.291], "ICOHP_eV": [-1.84, -2.34], "ICOBI": [0.316, 0.367]}}, {"atoms": "4 Si, bonded to 1 N of the added atoms", "rise_Å": 0.27, "Bader_charge_e": [0.62, 1.04], "change_of_Löwdin_charge_e": 0.11, "back_bonds_an_atom": {"before": 4.0, "kept": 3.0, "broken": 1.0, "new": {"Co": 1.0, "Si": 0.2}}, "kept_back_bonds": {"to": "Co", "length_Å": [2.303, 2.302], "ICOHP_eV": [-1.87, -2.27], "ICOBI": [0.303, 0.365]}}, {"atoms": "7 Si, bonded to 3 N of the added atoms", "rise_Å": 0.25, "Bader_charge_e": [0.43, 2.44], "change_of_Löwdin_charge_e": 1.14, "back_bonds_an_atom": {"before": 3.1, "kept": 0.7, "broken": 2.4, "new": {"Si": 0.1, "Co": 0.1}}, "kept_back_bonds": {"to": "Co", "length_Å": [2.263, 2.293], "ICOHP_eV": [-2.44, -2.89], "ICOBI": [0.439, 0.511]}}, {"atoms": "6 lifted Si, bonded to 3 N of the added atoms", "rise_Å": 1.7, "Bader_charge_e": [0.54, 2.61], "change_of_Löwdin_charge_e": 1.15, "back_bonds_an_atom": {"before": 3.8, "kept": 0.3, "broken": 3.5, "new": {"Co": 0.5}}, "kept_back_bonds": {"to": "Co", "length_Å": [2.305, 2.281], "ICOHP_eV": [-1.74, -2.57], "ICOBI": [0.269, 0.456]}}, {"atoms": "2 Si, bonded to 4 N of the added atoms", "rise_Å": 0.41, "Bader_charge_e": [0.41, 3.18], "change_of_Löwdin_charge_e": 1.59, "back_bonds_an_atom": {"before": 3.0, "kept": 0.0, "broken": 3.0}}, {"atoms": "1 lifted Si, bonded to 4 N of the added atoms", "rise_Å": 2.09, "Bader_charge_e": [0.57, 3.17], "change_of_Löwdin_charge_e": 1.47, "back_bonds_an_atom": {"before": 4.0, "kept": 0.0, "broken": 4.0}}], "broken_back_bonds_in_the_cell": 53, "the_cell's_net_and_summed_absolute_moments_μB": {"after": [0.53, 1.7]}}, "levels_eV": {"work_function_before_and_after": {"r²SCAN+rVV10": [5.33, 4.64], "RPBE": [5.05, 4.42], "rev-vdW-DF2": [5.3, 4.8]}, "its_change": {"r²SCAN+rVV10": -0.69, "RPBE": -0.63, "rev-vdW-DF2": -0.5}}, "other_structures": {"others_that_r²SCAN+rVV10_relaxed_to_within_0.01_to_0.2_eV_a_cell": 2, "some_with_other_sites_or_bonds (which needn't be the next lowest)": [{"r²SCAN+rVV10_energy_above_this_one_eV_a_cell": 1.04, "added_atoms": "12 N bonded to 3 Si; 2 N bonded to 1 Co and 2 Si; 2 N bonded to 1 Co and 3 Si, with at least one of those over 0.6 Å above it; 1 N bonded to 2 Si; 1 N bonded to 3 Si, with at least one of those over 0.6 Å above it. Broken bonds of the surface's own: 45. New ones: 31."}, {"r²SCAN+rVV10_energy_above_this_one_eV_a_cell": 1.35, "added_atoms": "13 N bonded to 3 Si; 2 N bonded to 3 Si, with at least one of those over 0.6 Å above it; 1 N bonded to 1 Co and 2 Si; 1 N bonded to 1 Co and 3 Si, with at least one of those over 0.6 Å above it; 1 N bonded to 2 Co and 2 Si. Broken bonds of the surface's own: 47. New ones: 31."}]}, "structure": {"about": "Relaxed in r²SCAN+rVV10, in Cartesian Å, and without its 27 deepest atoms.", "cell": [[11.259, 0.0, 0.0], [-5.629, 9.75, 0.0], [0.0, 0.0, 27.0]], "added": ["N 5.02 5.23 11.44", "N 3.63 2.71 10.94", "N 2.17 5.15 10.87", "N -0.69 5.19 10.73", "N -2.04 7.68 10.48", "N 0.84 2.63 10.41", "N 6.38 2.77 10.31", "N 7.79 5.17 10.30", "N 0.89 7.60 10.29", "N 5.07 0.33 10.22", "N 6.38 7.58 10.21", "N 2.18 0.33 10.19", "N 3.60 7.52 10.10", "N 9.27 2.75 10.03", "N 7.84 0.28 9.96", "N 10.65 0.26 9.88", "N 5.27 5.26 9.05", "N 7.53 2.13 7.93"], "others": ["Si 3.58 4.34 11.28", "Si 6.25 4.45 10.34", "Si 0.74 4.33 10.26", "Si 4.99 6.60 10.23", "Si -0.59 6.80 10.16", "Si 2.37 2.03 9.84", "Si 4.87 2.01 9.84", "Si -3.42 6.80 9.75", "Si -2.00 9.29 9.73", "Si 2.19 6.56 9.69", "Si 7.79 1.96 9.66", "Si -1.97 4.46 9.65", "Si -4.77 9.18 9.47", "Si 0.75 9.17 9.46", "Si -0.51 1.96 9.42", "Si 3.61 9.14 9.34", "Co -1.84 7.53 8.40", "Si 3.89 4.46 8.18", "Si 0.06 4.22 8.05", "Co 3.80 2.27 7.84", "Co 1.98 5.54 7.65", "Co -1.90 5.15 7.42", "Co -3.84 8.74 7.38", "Co 0.21 8.77 7.27", "Si -0.06 6.56 7.17", "Co 3.42 8.69 7.17", "Co -0.15 2.20 7.17", "Co 5.81 5.25 7.16", "Si 6.03 2.94 7.04", "Si -1.82 9.73 7.03", "Si 5.46 9.70 6.98", "Si 8.93 2.96 6.96", "Si -3.66 6.57 6.94", "Si 7.45 0.52 6.94", "Si 1.90 3.20 6.71", "Si 3.77 6.51 6.58", "Co -1.85 7.58 5.98", "Co 1.95 1.08 5.95", "Co 3.73 4.30 5.93", "Co 5.60 7.61 5.92", "Co 5.47 1.11 5.86", "Co 0.15 4.51 5.85", "Co 1.80 7.45 5.84", "Co 7.54 4.39 5.83", "Co 9.40 1.03 5.80", "Si -3.74 8.65 5.01", "Si -1.81 5.43 5.00", "Si 3.71 2.19 4.99", "Si 7.47 2.18 4.98", "Si 1.97 5.38 4.98", "Si -0.03 8.69 4.97", "Si 0.05 2.21 4.95", "Si 5.59 5.45 4.95", "Si 3.73 8.63 4.93"]}, "notes_on_the_results": {"doubts": ["It's magnetic in r²SCAN+rVV10 (1.7 μB over all atoms) but hardly or not at all in RPBE, so that may be r²SCAN's known excess of magnetism."]}, "run_times": ["r²SCAN+rVV10 relaxation of the starting surface in our DFT code, with other functionals' single points (81 atoms): 1,165 s on 16 vCPUs (AMD EPYC).", "r²SCAN+rVV10 relaxations of a gas in our DFT code, with other functionals' single points, 5 runs (1 to 4 atoms): 29 to 666 s each on 8 vCPUs (AMD EPYC, Intel Xeon).", "relaxations with the treatment undone, on the learned potential PET-MAD-S (1.6): 17 s on 32 vCPUs (Intel Xeon 6975P-C).", "r²SCAN+rVV10 relaxations of the surfaces that products leave behind, in our DFT code, with other functionals' single points, 2 runs (80 to 98 atoms): 651 to 1,880 s each on 32 vCPUs (AMD EPYC, Intel Xeon).", "basin hopping on the learned potentials PET-MAD-XS and PET-MAD-S (1.6), 5 runs (99 atoms): 2,552 to 3,751 s each on 16 vCPUs (AMD EPYC).", "random changes to structures, with no calculation: 7 s on 4 vCPUs (AMD EPYC).", "relaxations with a learned potential, and not DFT, 5 runs (99 atoms): 2 to 26 s each on one shared H100.", "r²SCAN+rVV10 relaxations of a coverage's candidates in our DFT code, with other functionals' single points, 6 runs (99 atoms): 1,976 to 8,567 s each on 32 vCPUs (AMD EPYC, Intel Xeon, Intel Xeon 6975P-C)."]}